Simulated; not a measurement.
{"formula": "HgTl", "space_group": "Pm-3m", "property": "plasma frequency and Fermi velocity", "method": {"name": "r²SCAN", "program": "The DFT code and BoltzTraP2 26.3.1", "known_error": "In our tests on 28 metals, its plasma frequencies missed the measured ones by 13% in the median and were mostly too high, most of all in the magnets Fe and FeSn, at 1.7 and 2.6 times the measured."}, "notes": ["BoltzTraP2 interpolated the bands from 140 irreducible k-points. The sums over the Fermi surface are at 300 K, without spin–orbit coupling. The plasma frequency is Drude's, unscreened. All electrons are taken to have one mean free path λ, which isn't calculated. Correlations that make electrons heavier are left out."], "caution": "The crystal's structure or ground state is in some doubt; see the notes after the results.", "values": {"plasma_frequency_eV": 8.29, "rms_fermi_velocity_1e5_m_per_s": 11.8, "resistivity_times_mean_free_path_1e-16_ohm_m2": 8.98}, "structure": {"cell": {"a": 3.833}, "sites": [["Hg", "1a", 0, 0, 0], ["Tl", "1b", 0.5, 0.5, 0.5]], "relaxed_in": "r²SCAN", "starting_structure": "a calculated one from the Materials Project"}, "ground_state": {"method": "r²SCAN", "program": "dft", "energy_above_hull_meV_per_atom": 8, "magnetic_order": "none"}, "notes_on_the_results": {"notes": ["On their own k-mesh, these sums have 0.53 states per eV and atom at the Fermi level.", "The remaining notes are on the crystal's structure and ground state.", "Learned potentials relaxed some other structures of this formula and put them higher, and DFT didn't calculate them, so one may still be lower."]}, "run_times": {"this_property": ["r²SCAN single point with band energies, 3 runs (2 atoms, 864 k-points): from 5 s (bands at 60 k-points) to 9 s (bands at 320 k-points) on 4 vCPUs (AMD EPYC), summing to 20 s.", "BoltzTraP2, band interpolation and Boltzmann transport, 2 runs (2 atoms, 3 bands): 9 s (60 irreducible k-points) and 10 s (140 irreducible k-points) on 4 vCPUs (AMD EPYC).", "Together these used 2.6 vCPU-minutes."]}}